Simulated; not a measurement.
{"formula": "PdGaF6", "space_group": "P-1", "property": "refractive index and optical absorption", "method": {"name": "r²SCAN by independent particles, moved to HSE06's gap, without excitons, local fields, phonons or spin–orbit coupling", "program": "dft", "known_error": "We have no test on magnets, and in our tests on 54 other crystals with direct gaps over 1.2 eV, it missed the refractive index measured below the gap by 3% on average."}, "notes": ["The onsets share the error of HSE06's gap. In our one test on a magnet of a 4d or 5d metal HSE06's gap was about 2 eV wider than the measured one, and in 44 magnetic insulators of 3d metals it missed by 0.7 eV on average.", "The remaining notes are on the crystal's structure and ground state.", "r²SCAN can choose the wrong magnetic order, or give one to a crystal that really has none."], "caution": "Some of these results are doubtful; see the notes after them.", "structure": {"cell": {"a": 4.908, "b": 4.927, "c": 5.304, "alpha": 62.81, "beta": 89.69, "gamma": 61.44}, "sites": [["Pd", "1a", 0, 0, 0], ["Ga", "1f", 0.5, 0, 0.5], ["F", "2i", 0.1132, 0.1437, 0.2526], ["F", "2i", 0.2507, 0.1523, 0.7433], ["F", "2i", 0.4198, 0.4571, 0.2697]], "relaxed_in": "r²SCAN", "starting_structure": "a calculated one from the Alexandria database"}, "values": {"refractive_index_at_long_wavelengths": 1.73, "electronic_permittivity": 2.98, "refractive_index_at_589_nm": 1.78, "refractive_index_at_589_nm_by_polarisation": {"at 57° from b": 1.71, "at 34° from b": 1.8, "at 36° from c": 1.83}, "birefringence_at_long_wavelengths": 0.108, "birefringence_at_589_nm": 0.118, "abbe_number": 12, "onset_of_direct_absorption_at_1_per_μm_eV": 2.79, "onset_above_band_gap_eV": 0.04, "onset_of_direct_absorption_at_10_per_μm_eV": 3.93, "direct_absorption_at_589_nm_per_μm": 0, "efficiency_of_an_ideal_solar_cell_0.5_μm_thick_by_direct_absorption_percent": 5.3}, "ground_state": {"method": "r²SCAN", "program": "dft", "energy_above_hull_meV_per_atom": 53, "magnetic_order": "antiferromagnetic"}, "notes_on_the_results": {"notes": ["Every transition is moved up by 1.67 eV, which makes the least direct gap 2.77 eV, as in HSE06. That is also its band gap, to within 0.02 eV.", "The transition across r²SCAN's least direct gap is forbidden or nearly so: its Kane energy 2|p|²/m is under 0.01 eV. No transition at that point up to 3.0 eV higher has a mean Kane energy of 1 eV.", "Some polarisation reaches 1 per μm at 2.78 eV, and at 2.89 eV all of them do, a spread of 0.11 eV. The first polarisation lies at 48° from c and the last at 45° from c, 85° apart.", "Up to 10 eV, the mean ε₂, smoothed by 0.1 eV, has 5 peaks, of which the lowest in energy and the most prominent are 0.67 at 2.9 eV, 0.67 at 3.9 eV, 3.8 at 6.0 eV and 2.9 at 7.1 eV.", "Sunlight (AM1.5G) offers 3.5 mA/cm² above the band gap of 2.75 eV, of which a film 500 nm thick on a mirror, with no reflection at its front, absorbs 2.3. With only the radiative loss of a perfect absorber with that gap, a film's efficiency would be 5.3%. That is as uncertain as the absorption near the edge.", "The shift exceeds the gap that it corrects, so the strength of the absorption near the edge is uncertain. Where that absorption is strong, the index is uncertain too, even at long wavelengths. In a magnet one shift for all transitions is crude, and those within an ion's own shell, which colour many such crystals, are missing.", "The remaining notes are on the crystal's structure and ground state.", "Without a U, the gap in r²SCAN of a compound with moments on an open d shell can be several times too narrow."]}, "run_times": {"this_property": ["HSE06 single point with band energies (16 atoms, 40 k-points, bands at 6 k-points, spin-polarised): 20 s on 16 vCPUs (AMD EPYC).", "r²SCAN single point with independent-particle optics (16 atoms, 224 k-points, 127 bands, k·p interpolation between the k-points, spin-polarised): 56 s on 16 vCPUs (AMD EPYC).", "r²SCAN single point with independent-particle optics (16 atoms, 224 k-points, 1 k-point for the optics, 31 empty bands, spin-polarised): 33 s on 16 vCPUs (Intel Xeon).", "Together these used 29 vCPU-minutes."]}}